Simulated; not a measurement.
{"what": "The passage of one Se atom through graphene with a trivacancy.", "series": ["Non-metal atoms through graphene with a trivacancy (the atom changes)", "Se atoms through openings in graphene (the opening changes)"], "method": "Plane-wave PAW DFT in VASP 6.6.1, with Gaussian smearing of 0.05 eV, and a correction of the energy for the cell's dipole. Structures, and every value that names no other method, are from r²SCAN+rVV10 on a shifted 2×2 k-mesh, at its own lattice constant. Structures, paths and vibrations are on quicker settings (450 eV, coarser grids and softer datasets), and the values under energies are single points at 500 eV. At each minimum and top the next lower total moment was tried too. So was the next higher, if the free guest and the empty sheet have that much, if moments were opposed, or if the gap for turning a spin was under 1.2 eV. Where a low-lying state had two or more unpaired electrons on separate atoms, one start with those opposed was tried as well. The values of HSE06+D3(BJ), rev-vdW-DF2, RPBE+D3(0) are single points at those structures, from r²SCAN+rVV10's lowest spin state and any of another total within 0.4 eV, and not their own minima or saddles. D3 is added by the library dftd3, with no three-body term. Each value under energies includes the change that r²SCAN+rVV10 gave on a shifted 4×4 k-mesh. The periodic cell is neutral, with one guest, and the sheet free-standing, with no substrate or field. Spin is collinear, with no spin–orbit coupling. Energies are static, with no zero-point or thermal terms, except where they say so.", "search": "The learned potential PET-MAD-S 1.6 proposed the structures: it dropped the atom on up to ten spots of each face (or of one, where they're alike) and put it at 16 random places in the sheet, all within 2.9 Å of the defect's middle, and relaxed 4 ways through, of which 1 had its minima relaxed in DFT. The minima and tops given here were then relaxed in r²SCAN+rVV10, with every atom free and the cell fixed, by our own optimiser. A hop's images were roughly relaxed across it, each with a spring to its proposed place, and its saddle was then converged with no spring. A saddle's order was tested only in the guest's own vibrations. The atom was also dropped into the widest channel in r²SCAN+rVV10 itself, and straight over the potential's best landing if that lay within the sheet and no other drop had reached it. The path is the lowest over all those hops, which may be joined through copies by symmetry. Hops that looked far lower than the highest weren't climbed. No path was tried on which the atom stays behind in place of one of the sheet's, or carries one away, so a lower route may exist.", "lab_check": "This kind missed its only measured barrier: r²SCAN+rVV10 gives 4.2 eV for H through flat graphene, four times the 1.0 eV that one lab infers for it (Sun et al., arXiv:1912.09220), perhaps of another process. H's binding to graphene is within 3% of a value inferred from its lifetime on graphite, and Si's bond in graphene's vacancy within 4% of its imaged length. Six of seven observed sites or moments are right. The exception is H on h-BN, which is seen on B in a thin film, and here rests unbonded. Nothing is checked for the chalcogenides, or for a barrier at a defect.", "known_errors": "The search can miss a lower path or minimum. Two random cases that were searched again, harder and from another seed, gave the same within 1 meV, which is too few to say how often. The cell's size is still untested for atoms. The other functionals are at the main one's lattice constant, so part of their spread is strain. In graphene and h-BN, RPBE gains about 0.8 eV for each Å by which the sheet's bonds lengthen in all, which can be most of a low barrier, and rev-vdW-DF2 a third of that. ", "definitions": "A minimum counts if the guest has pulled none of the sheet's atoms from its place and lies within 3.7 Å of the defect's axis, or else only where no other was found. A landing is the lowest such one that an atom dropped from that side relaxed into, which can lie within the sheet, or any lower one on the paths at over 0.5 Å from the middle on that side, if the way from there has the same top. A barrier is the path's top over that landing, so it leaves out the energy to get away again afterwards. The binding energy is the free atom's and the empty sheet's, less that of the deepest minimum that counts, which needn't lie on the path. A height is over the sheet's middle plane, as that lies about the atom. ", "empty_sheet": {"cell": "C69", "lattice_constant_A": 2.456, "faces_are_alike": true, "widest_straight_channel_radius_to_the_nuclei_A": 1.9, "buckling_A": 0.0, "cell_moment_muB": {"r²SCAN+rVV10": 1.0, "HSE06+D3(BJ)": 1.0, "rev-vdW-DF2": 1.0, "RPBE+D3(0)": 1.0}, "about": "It was relaxed from the lowest form that an earlier search, in our DFT code, had found from starts near the plain cut. One whose atoms have hopped to other sites could be lower.", "largest_move_as_the_opening_relaxed_A": 0.47}, "free_atom_moment_muB": {"r²SCAN+rVV10": 2.0, "HSE06+D3(BJ)": 2.0, "rev-vdW-DF2": 2.0, "RPBE+D3(0)": 2.0}, "outcome": "In r²SCAN+rVV10 the top lies 4.3 eV under the free atom, so the barrier and any rate are only those of moving between two bound sites, and not of getting free. In r²SCAN+rVV10 the cell's moment is 0 μB at the upper landing and 2 at the top, so the barrier assumes that the spin changes freely on the way. In r²SCAN+rVV10 the opening holds the atom 5.0 eV more tightly than the perfect sheet's face does, so getting away costs more than passing.", "energies": {"barrier_from_above_eV": {"r²SCAN+rVV10": 0.92, "HSE06+D3(BJ)": 1.01, "rev-vdW-DF2": 1.26, "RPBE+D3(0)": 1.48}, "binding_energy_eV": {"r²SCAN+rVV10": 5.18, "HSE06+D3(BJ)": 5.41, "rev-vdW-DF2": 5.19, "RPBE+D3(0)": 4.56}, "top_over_the_free_atom_eV": {"r²SCAN+rVV10": -4.27, "HSE06+D3(BJ)": -4.4, "rev-vdW-DF2": -3.93, "RPBE+D3(0)": -3.08}, "deepest_minimum_over_an_adatom_on_the_perfect_sheet_eV": {"r²SCAN+rVV10": -4.98, "HSE06+D3(BJ)": -5.19, "rev-vdW-DF2": -4.94, "RPBE+D3(0)": -4.34}, "top_over_an_adatom_on_the_perfect_sheet_eV": {"r²SCAN+rVV10": -4.07, "HSE06+D3(BJ)": -4.18, "rev-vdW-DF2": -3.68, "RPBE+D3(0)": -2.86}}, "agreement": {"barrier_from_above": "The 4 functionals span 0.56 eV (61% of r²SCAN+rVV10's value), and agree on the sign.", "binding_energy": "The 4 functionals span 0.85 eV (16% of r²SCAN+rVV10's value), and agree on the sign.", "top_over_the_free_atom": "The 4 functionals span 1.32 eV (31% of r²SCAN+rVV10's value), and agree on the sign."}, "the_guest's_vibrations_per_cm": {"about": "Harmonic, and negative where imaginary. The sheet is held still, so the top's lowest, which is taken as the one along the path, can be real. Those under about 100, or 200 for H, are within the noise.", "at_the_landing_from_above": [183, 256, 295], "at_the_top": [-92, 254, 328]}, "what_zero_point_energy_would_add_to_the_barrier_eV": -0.01, "rates": {"about": "Passages a second of an atom at the upper landing, by harmonic transition-state theory with no tunnelling: the prefactor times exp(−barrier/kT). The prefactor has only the guest's own vibrations and zero-point energy, with the sheet held still and soft or imaginary modes taken as at least 50 cm⁻¹, so it's rough, by a factor of ten or more. It leaves out getting away on the far side, and the atom's leaving, pairing or etching the sheet by easier ways.", "at_25_C": {"log10_of_the_prefactor_per_s": 12.7, "log10_of_the_rate_per_s": {"r²SCAN+rVV10": -2.8, "HSE06+D3(BJ)": -4.4, "rev-vdW-DF2": -8.6, "RPBE+D3(0)": -12.3}, "spread_in_decades": 9.5}, "at_400_C": {"log10_of_the_prefactor_per_s": 12.7, "log10_of_the_rate_per_s": {"r²SCAN+rVV10": 5.8, "HSE06+D3(BJ)": 5.1, "rev-vdW-DF2": 3.3, "RPBE+D3(0)": 1.6}, "spread_in_decades": 4.2}}, "landing_from_above": {"height_A": 0.81, "nearest_neighbours_A": {"C": [1.88, 1.91, 2.08]}, "moment_in_the_guest's_paw_sphere_muB": 0.0, "guest_bader_charge_e": 0.68, "largest_move_of_a_sheet_atom_A": 0.66, "sheet_bonds_opened": ["C–C from 1.83 to 2.71 Å"], "cell_moment_muB": 0}, "top_of_the_path": {"height_A": 0.0, "nearest_neighbours_A": {"C": [1.86, 1.93, 1.98]}, "moment_in_the_guest's_paw_sphere_muB": 0.13, "guest_bader_charge_e": 0.59, "largest_move_of_a_sheet_atom_A": 0.53, "sheet_bonds_opened": ["C–C from 1.80 to 2.36 Å", "C–C from 1.83 to 2.73 Å"], "cell_moment_muB": {"r²SCAN+rVV10": 2.0, "HSE06+D3(BJ)": 2.0, "rev-vdW-DF2": 1.94, "RPBE+D3(0)": 1.99}, "energy_of_deforming_the_sheet_alone_eV": 1.82}, "path": {"about": "From above to below, in r²SCAN+rVV10 on the quicker settings and the coarser mesh. Energies count from the landing from above, and the images' include the smearing's entropy. Images are only roughly relaxed, on springs, and can lie a few per cent over a saddle. Of two humps in a hop that mirror each other only one was climbed.", "steps": [{"minimum_eV": 0.0, "height_A": 0.81, "nearest_neighbours_A": {"C": [1.88, 1.91, 2.08]}}, {"hop": "climbed", "top_eV": 0.93, "images_height_A": [0.81, 0.48, 0.0, -0.46, -0.81], "images_eV": [0.0, 0.35, 0.93, 0.36, 0.0], "images_cell_moment_muB": [0.0, 0.0, 2.0, 0.0, 0.0]}, {"minimum_eV": 0.0, "height_A": -0.81, "nearest_neighbours_A": {"C": [1.88, 1.91, 2.08]}}], "crosses_this_far_from_the_axis_A": 0.7}, "structures": {"about": "Cartesian positions in Å, from r²SCAN+rVV10, of the guest and then of 24 of the sheet's atoms about its way.", "cell": [[14.737, 0.0, 0.0], [-7.368, 12.762, 0.0], [0.0, 0.0, 14.0]], "empty": ["C -1.23 2.19 0.00", "C 0.00 1.60 0.00", "C -1.24 3.63 0.00", "C 1.39 -1.62 0.00", "C 2.46 -2.60 0.00", "C 2.37 -0.11 0.00", "C 3.69 -0.62 0.00", "C 1.23 2.19 0.00", "C 2.40 1.37 0.00", "C 0.00 4.33 0.00", "C 1.24 3.63 0.00", "C 3.74 -2.02 0.00", "C 3.64 2.16 0.00", "C -4.91 0.12 0.00", "C -3.69 -0.61 0.00", "C -2.44 -4.03 0.00", "C -3.74 -2.02 0.00", "C -2.46 -2.60 0.00", "C -2.38 -0.10 0.00", "C -3.65 2.17 0.00", "C -2.40 1.37 0.00", "C 0.00 -3.87 0.00", "C -1.39 -1.64 0.00", "C 0.00 -2.22 0.00"], "landing_from_above": ["Se -0.82 -0.23 0.95", "C -1.31 2.31 0.13", "C -0.15 1.55 0.13", "C -1.27 3.71 -0.01", "C 1.45 -1.78 -0.06", "C 2.54 -2.67 -0.09", "C 2.36 -0.16 -0.05", "C 3.69 -0.65 -0.04", "C 1.13 2.12 0.06", "C 2.32 1.32 -0.01", "C -0.01 4.36 -0.01", "C 1.19 3.60 0.03", "C 3.79 -2.05 -0.07", "C 3.58 2.13 -0.03", "C -4.93 0.18 0.18", "C -3.69 -0.52 0.34", "C -2.40 -4.05 0.01", "C -3.63 -1.94 0.26", "C -2.37 -2.61 0.15", "C -2.56 0.30 0.50", "C -3.77 2.33 0.08", "C -2.57 1.65 0.26", "C 0.08 -4.01 -0.14", "C -1.09 -1.96 0.17", "C 0.17 -2.53 -0.06"], "top_of_the_path": ["Se -0.68 -0.25 0.00", "C -1.29 2.35 0.00", "C -0.10 1.64 0.00", "C -1.25 3.75 0.00", "C 1.29 -1.99 0.00", "C 2.48 -2.69 0.00", "C 2.47 0.06 0.00", "C 3.69 -0.60 0.00", "C 1.17 2.23 0.00", "C 2.39 1.47 0.00", "C -0.01 4.41 0.00", "C 1.20 3.66 0.00", "C 3.73 -2.01 0.00", "C 3.64 2.21 0.00", "C -4.89 0.16 0.00", "C -3.64 -0.53 0.00", "C -2.44 -4.14 0.00", "C -3.64 -1.96 0.00", "C -2.42 -2.71 0.00", "C -2.47 0.27 0.00", "C -3.74 2.33 0.00", "C -2.52 1.65 0.00", "C 0.04 -4.15 0.00", "C -1.17 -2.12 0.00", "C 0.07 -2.73 0.00"]}, "run_times": ["r²SCAN+rVV10 relaxations of the perfect sheet's unit in VASP, at eight lattice constants (2 atoms): 292 s on 8 vCPUs (AMD EPYC).", "r²SCAN+rVV10 relaxation in VASP, with any trials of other spin states, 4 runs (69 to 70 atoms): 3,220 to 7,550 s each on 16 vCPUs (AMD EPYC).", "a search for resting places and paths, by the learned potential PET-MAD-S 1.6 (70 atoms): 197 s on 8 vCPUs (Intel Xeon).", "r²SCAN+rVV10 relaxation of one image across its path, in VASP, 3 runs (70 atoms): 1,013 to 2,844 s each on 16 vCPUs (AMD EPYC).", "r²SCAN+rVV10 search for the lowest crossing of two spin states, in VASP (70 atoms): 18,645 s on 16 vCPUs (AMD EPYC).", "r²SCAN+rVV10 search for a saddle in VASP, with the guest's vibrations and any trials of other spin states there (70 atoms): 7,904 s on 16 vCPUs (Intel Xeon).", "single points in VASP, with any trials of other spin states, by r²SCAN+rVV10, rev-vdW-DF2, RPBE+D3(0), 3 runs (69 to 70 atoms): 3,629 to 11,099 s each on 16 vCPUs (AMD EPYC, Intel Xeon).", "single points in VASP, with any trials of other spin states, by r²SCAN+rVV10, HSE06+D3(BJ), 3 runs (69 to 70 atoms): 1,585 to 7,857 s each on 32 vCPUs (AMD EPYC, Intel Xeon).", "single points in VASP, with any trials of other spin states, by r²SCAN+rVV10 (69 atoms): 4,240 s on 16 vCPUs (AMD EPYC).", "the guest's vibrations by finite differences, in r²SCAN+rVV10, in VASP (70 atoms): 1,123 s on 16 vCPUs (AMD EPYC).", "single points in VASP, with any trials of other spin states, by r²SCAN+rVV10, rev-vdW-DF2, RPBE+D3(0) (1 atoms): 511 s on 8 vCPUs (AMD EPYC).", "single points in VASP, with any trials of other spin states, by r²SCAN+rVV10, HSE06+D3(BJ) (1 atoms): 389 s on 8 vCPUs (AMD EPYC).", "single points in VASP, with any trials of other spin states, by r²SCAN+rVV10 (1 atoms): 141 s on 8 vCPUs (AMD EPYC)."]}